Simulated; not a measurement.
{"material": "SrGeO₃/LaAlO₃ on SrGeO₃(001)", "family": "junctions of perovskite oxides", "design": {"substrate": "SrGeO3", "face": "001", "first": "SrGeO3", "second": "LaAlO3"}, "junction": "SrGeO₃/LaAlO₃ on SrGeO₃(001)", "structure": "perovskite", "substrate": "SrGeO₃", "face": "(001)", "method": {"program": "dft", "version": "0.2.0 for most permittivities and relaxations of superlattices", "settings": "PAW at 520 eV. Each layer is relaxed in r²SCAN as a strained bulk crystal. Its band edges are those of a dielectric-dependent hybrid, which is PBE0 with its share of exact exchange set once to the inverse of the layer's electronic permittivity in r²SCAN. r²SCAN adds the shifts from a finer k-mesh and from spin–orbit coupling. The potentials at the atoms of an r²SCAN superlattice line up the two layers, whose middles are held while the interfaces relax, and the barriers are the mean of its two interfaces'."}, "check_against_measurements": {"summary": "The barrier for holes was compared with five measured junctions (Schafranek et al., 2011; Treske et al., 2015; Baniecki et al., 2017; Kim et al., 2019; Hoffmann et al., 2026), which are too few for a verdict. Two of the five are photoemission values that their authors think 0.3 and 0.4 eV too small, and two more junctions were left out since laboratories disagree. Its mean error was 0.58 eV in a value, more than the measured values' mean size of 0.34 eV, and 0.43 eV in a change between two junctions, which beats predicting no change (0.73 eV) only through one of the five. Two barriers calculated as 1.1 eV were measured as 0.16 and 0.30 eV, and one calculated as −0.54 eV as 0.15 eV. HSE06, which hadn't been chosen beforehand, did better on the same five, with 0.37 eV in a value and 0.16 eV in a change. The barrier for electrons did worse than predicting no change, with a mean error of 1.2 eV on six junctions, whose values were derived from valence offsets and gaps, or from tunnelling fits that their authors call underestimates (Kim et al., 2017 and 2019; Cho et al., 2021). Alloys and the gaps are unchecked.", "properties": {"barrier for holes": {"bar": "missed, with too few cases, an error in a change of 0.43 eV, against a bar of 0.35 and 0.73 for predicting no change, and an error in a value of 0.58 eV, against a bar of 0.17", "least_change_taken_as_resolved": "0.75 eV"}}, "failed": {"barrier for electrons": "an error in a change of 0.83 eV, against a bar of 0.13 and 0.27 for predicting no change"}}, "warnings": "An alloy is one small ordered cell, the interfaces are undoped, and the atoms don't vibrate. Whether a layer could be grown, or would relax its strain, separate or take another structure, is untested. Each bulk layer keeps a centre of inversion, so a ferroelectric is calculated unpolarised. The superlattice's free planes can polarise. In five junctions with a titanate, barring their moves in the plane changed the r²SCAN line-up by up to 0.05 eV. Relaxed in the DFT code's r²SCAN, eleven alloys' lattice constants lay from 0.1% below to 0.8% above the interpolated ones, so an alloy's strains can be out by that much. Two B cations in equal amounts are in rock-salt order, whose gap may be far from a random alloy's. The layers share an AO plane at one interface and a BO₂ plane at the other, and the barriers are the mean of the two. Those planes leave no charge even where the cations' valences differ, so any electron gas is left out.", "definitions": "The barrier for electrons is the second layer's conduction edge less the first's, and that for holes is the first's valence edge less the second's. Of the four methods, the last is the result, and the only one that the check against measurements speaks of. The substrate only sets the lattice in the plane. Strain is positive under tension, against a lattice that in an alloy is interpolated linearly between calculated ones.", "barriers_from_the_first_layer_into_the_second_eV": {"r²SCAN": {"electrons": 3.173, "holes": 0.055}, "HSE06": {"electrons": 3.09, "holes": -0.021}, "dielectric-dependent hybrid": {"electrons": 3.125, "holes": -0.059}, "that hybrid with spin–orbit coupling": {"electrons": 3.127, "holes": -0.056}}, "calculated_alignment": "between straddling and staggered, as one barrier is under 0.1 eV", "layers": [{"material": "SrGeO₃", "is_an_ordered_model_of_an_alloy": false, "strains_along_the_cell_vectors_in_the_plane_percent": [0.0, 0.0], "principal_strains_in_the_plane_percent": [0.0, 0.0], "strain_along_the_growth_percent": -0.01, "mean_bonds_A": {"Ge–O": 1.902}, "mean_B_O_B_angles_degrees": {"in the plane": 178.7, "across the plane": 178.1}, "electronic_permittivity_r2scan": 4.28, "share_of_exact_exchange": 0.234, "orbitals_of_the_edges_r2scan": {"valence": {"O 2p": 1.0}, "conduction": {"O 2s": 0.234, "O 2p": 0.018, "Ge 4s": 0.746}}, "gap_eV": {"r²SCAN": 0.971, "HSE06": 2.027, "dielectric-dependent hybrid": 2.573, "that hybrid with spin–orbit coupling": 2.571}, "structure_before_relaxing_A": {"symbols": ["O", "O", "O", "O", "O", "O", "O", "O", "O", "O", "O", "O", "Ge", "Ge", "Ge", "Ge", "Sr", "Sr", "Sr", "Sr"], "cell": [[5.378, 0.0, 0.0], [0.0, 5.378, 0.0], [0.0, 0.0, 7.606]], "positions": [[1.21005, 1.47895, -0.190141], [3.89905, 1.21005, 0.190141], [1.47895, 4.16795, -0.190141], [4.16795, 3.89905, 0.190141], [0.268913, 0.0, 1.9015], [2.420087, 2.689, 1.9015], [1.21005, 1.47895, 3.993141], [3.89905, 1.21005, 3.612859], [1.47895, 4.16795, 3.993141], [4.16795, 3.89905, 3.612859], [-0.268913, 0.0, 5.7045], [2.957913, 2.689, 5.7045], [0.0, 0.0, 0.0], [2.689, 2.689, 0.0], [0.0, 0.0, 3.803], [2.689, 2.689, 3.803], [2.689, 0.0, 1.9015], [0.0, 2.689, 1.9015], [2.689, 0.0, 5.7045], [0.0, 2.689, 5.7045]]}, "structure_after_relaxing_A": {"symbols": ["O", "O", "O", "O", "O", "O", "O", "O", "O", "O", "O", "O", "Ge", "Ge", "Ge", "Ge", "Sr", "Sr", "Sr", "Sr"], "cell": [[5.378, 0.0, 0.0], [0.0, 5.378, 0.0], [0.0, 0.0, 7.605393]], "positions": [[1.344279, 1.344725, 7.583852], [4.033279, 1.344275, 0.021541], [1.344721, 4.033725, 7.583852], [4.033721, 4.033275, 0.021541], [0.03072, 0.0, 1.901348], [2.65828, 2.689, 1.901348], [1.344279, 1.344725, 3.824237], [4.033279, 1.344275, 3.781156], [1.344721, 4.033725, 3.824237], [4.033721, 4.033275, 3.781156], [5.34728, -0.0, 5.704045], [2.71972, 2.689, 5.704045], [-0.0, 0.0, 0.0], [2.689, 2.689, 0.0], [0.0, 0.0, 3.802696], [2.689, 2.689, 3.802696], [2.6895, -5.5e-05, 1.901348], [-0.0005, 2.688945, 1.901348], [2.6885, 5.5e-05, 5.704045], [0.0005, 2.689055, 5.704045]]}}, {"material": "LaAlO₃", "is_an_ordered_model_of_an_alloy": false, "strains_along_the_cell_vectors_in_the_plane_percent": [0.28, 0.28], "principal_strains_in_the_plane_percent": [0.28, 0.28], "strain_along_the_growth_percent": -0.32, "mean_bonds_A": {"Al–O": 1.904}, "mean_B_O_B_angles_degrees": {"in the plane": 171.5, "across the plane": 168.1}, "electronic_permittivity_r2scan": 4.4, "share_of_exact_exchange": 0.227, "orbitals_of_the_edges_r2scan": {"valence": {"O 2p": 0.941, "La 5d": 0.05}, "conduction": {"O 2s": 0.063, "O 2p": 0.018, "La 5d": 0.89, "La 4f": 0.028}}, "gap_eV": {"r²SCAN": 4.199, "HSE06": 5.097, "dielectric-dependent hybrid": 5.639, "that hybrid with spin–orbit coupling": 5.641}, "structure_before_relaxing_A": {"symbols": ["O", "O", "O", "O", "O", "O", "O", "O", "O", "O", "O", "O", "Al", "Al", "Al", "Al", "La", "La", "La", "La"], "cell": [[5.378, 0.0, 0.0], [0.0, 5.378, 0.0], [0.0, 0.0, 7.571301]], "positions": [[1.21005, 1.47895, -0.189293], [3.89905, 1.21005, 0.189293], [1.47895, 4.16795, -0.189293], [4.16795, 3.89905, 0.189293], [0.268885, 0.0, 1.892825], [2.420115, 2.689, 1.892825], [1.21005, 1.47895, 3.974944], [3.89905, 1.21005, 3.596357], [1.47895, 4.16795, 3.974944], [4.16795, 3.89905, 3.596357], [-0.268885, 0.0, 5.678476], [2.957885, 2.689, 5.678476], [0.0, 0.0, 0.0], [2.689, 2.689, 0.0], [0.0, 0.0, 3.785651], [2.689, 2.689, 3.785651], [2.689, 0.0, 1.892825], [0.0, 2.689, 1.892825], [2.689, 0.0, 5.678476], [0.0, 2.689, 5.678476]]}, "structure_after_relaxing_A": {"symbols": ["O", "O", "O", "O", "O", "O", "O", "O", "O", "O", "O", "O", "Al", "Al", "Al", "Al", "La", "La", "La", "La"], "cell": [[5.378, 0.0, 0.0], [0.0, 5.378, 0.0], [0.0, 0.0, 7.55952]], "positions": [[1.344324, 1.344694, 7.418806], [4.033324, 1.344306, 0.140715], [1.344676, 4.033694, 7.418806], [4.033676, 4.033306, 0.140715], [0.196382, 4e-05, 1.88988], [2.492618, 2.68904, 1.88988], [1.344324, 1.344694, 3.920475], [4.033324, 1.344306, 3.639046], [1.344676, 4.033694, 3.920475], [4.033676, 4.033306, 3.639046], [5.181618, -4e-05, 5.66964], [2.885382, 2.68896, 5.66964], [0.0, -0.0, 0.0], [2.689, 2.689, 0.0], [0.0, -0.0, 3.77976], [2.689, 2.689, 3.77976], [2.692795, -0.00011, 1.88988], [-0.003795, 2.68889, 1.88988], [2.685205, 0.00011, 5.66964], [0.003795, 2.68911, 5.66964]]}}], "superlattice": {"thicknesses_A": {"LaAlO₃": 20.8, "SrGeO₃": 24.7}, "atoms_held": [1, 3, 6, 8, 11, 14, 17, 20, 23, 26, 29, 31, 34, 36, 39, 42, 45, 48, 51, 53, 56, 59, 63, 66, 70, 73, 76, 79, 82, 85, 89, 92, 95, 98, 102, 105, 108, 111, 115, 118], "structure_before_relaxing_A": {"symbols": ["O", "O", "O", "O", "O", "O", "O", "O", "O", "O", "O", "O", "O", "O", "O", "O", "O", "O", "O", "O", "O", "O", "O", "O", "O", "O", "O", "O", "O", "O", "O", "O", "O", "Al", "Al", "Al", "Al", "Al", "Al", "Al", "Al", "Al", "Al", "Al", "La", "La", "La", "La", "La", "La", "La", "La", "La", "La", "La", "O", "O", "O", "O", "O", "O", "O", "O", "O", "O", "O", "O", "O", "O", "O", "O", "O", "O", "O", "O", "O", "O", "O", "O", "O", "O", "O", "O", "O", "O", "O", "O", "O", "O", "O", "O", "O", "O", "O", "Ge", "Ge", "Ge", "Ge", "Ge", "Ge", "Ge", "Ge", "Ge", "Ge", "Ge", "Ge", "Ge", "Sr", "Sr", "Sr", "Sr", "Sr", "Sr", "Sr", "Sr", "Sr", "Sr", "Sr", "Sr", "Sr"], "cell": [[5.378, 0.0, 0.0], [0.0, 5.378, 0.0], [0.0, 0.0, 45.506207]], "positions": [[1.344324, 1.344694, 45.365493], [1.344324, 1.344694, 7.418806], [1.344324, 1.344694, 14.978326], [4.033324, 1.344306, 7.700235], [4.033324, 1.344306, 15.259755], [1.344676, 4.033694, 45.365493], [1.344676, 4.033694, 7.418806], [1.344676, 4.033694, 14.978326], [4.033676, 4.033306, 7.700235], [4.033676, 4.033306, 15.259755], [0.196382, 4e-05, 1.88988], [0.196382, 4e-05, 9.4494], [0.196382, 4e-05, 17.00892], [2.492618, 2.68904, 1.88988], [2.492618, 2.68904, 9.4494], [2.492618, 2.68904, 17.00892], [1.344324, 1.344694, 3.920475], [1.344324, 1.344694, 11.479995], [1.344324, 1.344694, 19.039515], [4.033324, 1.344306, 3.639046], [4.033324, 1.344306, 11.198566], [4.033324, 1.344306, 18.758086], [1.344676, 4.033694, 3.920475], [1.344676, 4.033694, 11.479995], [1.344676, 4.033694, 19.039515], [4.033676, 4.033306, 3.639046], [4.033676, 4.033306, 11.198566], [4.033676, 4.033306, 18.758086], [5.181618, 5.37796, 5.66964], [5.181618, 5.37796, 13.22916], [2.885382, 2.68896, 5.66964], [2.885382, 2.68896, 13.22916], [2.885382, 2.68896, 20.78868], [-0.0, 0.0, -0.0], [-0.0, 0.0, 7.55952], [-0.0, 0.0, 15.11904], [2.689, 2.689, 7.55952], [2.689, 2.689, 15.11904], [-0.0, 0.0, 3.77976], [-0.0, 0.0, 11.33928], [-0.0, 0.0, 18.8988], [2.689, 2.689, 3.77976], [2.689, 2.689, 11.33928], [2.689, 2.689, 18.8988], [2.692795, 5.37789, 1.88988], [2.692795, 5.37789, 9.4494], [2.692795, 5.37789, 17.00892], [5.374205, 2.68889, 1.88988], [5.374205, 2.68889, 9.4494], [5.374205, 2.68889, 17.00892], [2.685205, 0.00011, 5.66964], [2.685205, 0.00011, 13.22916], [0.003795, 2.68911, 5.66964], [0.003795, 2.68911, 13.22916], [0.003795, 2.68911, 20.78868], [1.344279, 1.344725, 22.668487], [1.344279, 1.344725, 30.27388], [1.344279, 1.344725, 37.879273], [4.033279, 1.344275, 22.711569], [4.033279, 1.344275, 30.316962], [4.033279, 1.344275, 37.922355], [4.033279, 1.344275, 0.021541], [1.344721, 4.033725, 22.668487], [1.344721, 4.033725, 30.27388], [1.344721, 4.033725, 37.879273], [4.033721, 4.033275, 22.711569], [4.033721, 4.033275, 30.316962], [4.033721, 4.033275, 37.922355], [4.033721, 4.033275, 0.021541], [0.03072, 0.0, 24.591376], [0.03072, 0.0, 32.196769], [0.03072, 0.0, 39.802162], [2.65828, 2.689, 24.591376], [2.65828, 2.689, 32.196769], [2.65828, 2.689, 39.802162], [1.344279, 1.344725, 26.514265], [1.344279, 1.344725, 34.119658], [1.344279, 1.344725, 41.725051], [4.033279, 1.344275, 26.471184], [4.033279, 1.344275, 34.076577], [4.033279, 1.344275, 41.68197], [1.344721, 4.033725, 26.514265], [1.344721, 4.033725, 34.119658], [1.344721, 4.033725, 41.725051], [4.033721, 4.033275, 26.471184], [4.033721, 4.033275, 34.076577], [4.033721, 4.033275, 41.68197], [5.34728, 0.0, 20.78868], [5.34728, 0.0, 28.394073], [5.34728, 0.0, 35.999466], [5.34728, 0.0, 43.604859], [2.71972, 2.689, 28.394073], [2.71972, 2.689, 35.999466], [2.71972, 2.689, 43.604859], [-0.0, 0.0, 22.690028], [-0.0, 0.0, 30.295421], [-0.0, 0.0, 37.900814], [2.689, 2.689, 22.690028], [2.689, 2.689, 30.295421], [2.689, 2.689, 37.900814], [2.689, 2.689, 0.0], [-0.0, 0.0, 26.492724], [-0.0, 0.0, 34.098117], [-0.0, 0.0, 41.70351], [2.689, 2.689, 26.492724], [2.689, 2.689, 34.098117], [2.689, 2.689, 41.70351], [2.6895, 5.377945, 24.591376], [2.6895, 5.377945, 32.196769], [2.6895, 5.377945, 39.802162], [5.3775, 2.688945, 24.591376], [5.3775, 2.688945, 32.196769], [5.3775, 2.688945, 39.802162], [2.6885, 5.5e-05, 20.78868], [2.6885, 5.5e-05, 28.394073], [2.6885, 5.5e-05, 35.999466], [2.6885, 5.5e-05, 43.604859], [0.0005, 2.689055, 28.394073], [0.0005, 2.689055, 35.999466], [0.0005, 2.689055, 43.604859]]}, "structure_after_relaxing_A": {"symbols": ["O", "O", "O", "O", "O", "O", "O", "O", "O", "O", "O", "O", "O", "O", "O", "O", "O", "O", "O", "O", "O", "O", "O", "O", "O", "O", "O", "O", "O", "O", "O", "O", "O", "Al", "Al", "Al", "Al", "Al", "Al", "Al", "Al", "Al", "Al", "Al", "La", "La", "La", "La", "La", "La", "La", "La", "La", "La", "La", "O", "O", "O", "O", "O", "O", "O", "O", "O", "O", "O", "O", "O", "O", "O", "O", "O", "O", "O", "O", "O", "O", "O", "O", "O", "O", "O", "O", "O", "O", "O", "O", "O", "O", "O", "O", "O", "O", "O", "Ge", "Ge", "Ge", "Ge", "Ge", "Ge", "Ge", "Ge", "Ge", "Ge", "Ge", "Ge", "Ge", "Sr", "Sr", "Sr", "Sr", "Sr", "Sr", "Sr", "Sr", "Sr", "Sr", "Sr", "Sr", "Sr"], "cell": [[5.378, 0.0, 0.0], [0.0, 5.378, 0.0], [0.0, 0.0, 45.506207]], "positions": [[1.355224, 1.354978, 45.491295], [1.344324, 1.344694, 7.418806], [1.343089, 1.344916, 14.987154], [4.033324, 1.344306, 7.700235], [4.030163, 1.342005, 15.242897], [1.355576, 4.02341, 45.491295], [1.344676, 4.033694, 7.418806], [1.343441, 4.033472, 14.987154], [4.033676, 4.033306, 7.700235], [4.030515, 4.035607, 15.242897], [0.122146, 4e-05, 1.880809], [0.196382, 4e-05, 9.4494], [0.157365, 4e-05, 17.002117], [2.560498, 2.68904, 1.890733], [2.492618, 2.68904, 9.4494], [2.53488, 2.68904, 17.001691], [1.345742, 1.346653, 3.888569], [1.344324, 1.344694, 11.479995], [1.320756, 1.364417, 18.978487], [4.030316, 1.346349, 3.671577], [4.033324, 1.344306, 11.198566], [4.041707, 1.356478, 18.805071], [1.346094, 4.031735, 3.888569], [1.344676, 4.033694, 11.479995], [1.321108, 4.013971, 18.978487], [4.030668, 4.031263, 3.671577], [4.033676, 4.033306, 11.198566], [4.042059, 4.021134, 18.805071], [5.19942, 5.37796, 5.669135], [5.181618, 5.37796, 13.22916], [2.867417, 2.68896, 5.67577], [2.885382, 2.68896, 13.22916], [2.803481, 2.68896, 20.834834], [0.012998, 0.0, -0.034112], [0.0, 0.0, 7.55952], [-0.007651, 0.0, 15.117212], [2.689, 2.689, 7.55952], [2.69485, 2.689, 15.117262], [-0.011848, 0.0, 3.775679], [0.0, 0.0, 11.33928], [0.00955, 0.0, 18.884541], [2.700231, 2.689, 3.801197], [2.689, 2.689, 11.33928], [2.671898, 2.689, 18.88363], [2.679254, 5.37789, 1.889193], [2.692795, 5.37789, 9.4494], [2.690091, 5.37789, 17.023123], [5.374606, 2.68889, 1.889228], [5.374205, 2.68889, 9.4494], [5.376725, 2.68889, 17.004625], [2.685607, 0.00011, 5.671737], [2.685205, 0.00011, 13.22916], [0.004607, 2.68911, 5.671932], [0.003795, 2.68911, 13.22916], [-0.003037, 2.68911, 20.713837], [1.328096, 1.36178, 22.609996], [1.344279, 1.344725, 30.27388], [1.344098, 1.344358, 37.868528], [4.044704, 1.355911, 22.756083], [4.033279, 1.344275, 30.316962], [4.033728, 1.344014, 37.926497], [4.021581, 1.355708, 0.124385], [1.328538, 4.01667, 22.609996], [1.344721, 4.033725, 30.27388], [1.34454, 4.034092, 37.868528], [4.045146, 4.021639, 22.756083], [4.033721, 4.033275, 30.316962], [4.03417, 4.033536, 37.926497], [4.022023, 4.021842, 0.124385], [0.082342, 0.0, 24.591229], [0.03072, 0.0, 32.196769], [0.050887, 0.0, 39.806388], [2.610986, 2.689, 24.592196], [2.65828, 2.689, 32.196769], [2.638143, 2.689, 39.792459], [1.345647, 1.344146, 26.535053], [1.344279, 1.344725, 34.119658], [1.349352, 1.348955, 41.744507], [4.033346, 1.343223, 26.447267], [4.033279, 1.344275, 34.076577], [4.030089, 1.348176, 41.655497], [1.346089, 4.034304, 26.535053], [1.344721, 4.033725, 34.119658], [1.349794, 4.029495, 41.744507], [4.033788, 4.034327, 26.447267], [4.033721, 4.033275, 34.076577], [4.030531, 4.029374, 41.655497], [5.280396, 0.0, 20.835839], [5.333233, 0.0, 28.392486], [5.34728, 0.0, 35.999466], [5.309529, 0.0, 43.588749], [2.734945, 2.689, 28.392308], [2.71972, 2.689, 35.999466], [2.771071, 2.689, 43.595842], [-0.010133, 0.0, 22.69038], [0.0, 0.0, 30.295421], [0.002203, 0.0, 37.905702], [2.69656, 2.689, 22.690822], [2.689, 2.689, 30.295421], [2.68711, 2.689, 37.900194], [2.676573, 2.689, -0.028902], [0.005033, 0.0, 26.494736], [0.0, 0.0, 34.098117], [-0.004808, 0.0, 41.723024], [2.685648, 2.689, 26.494709], [2.689, 2.689, 34.098117], [2.693975, 2.689, 41.689418], [2.690978, 5.377945, 24.59632], [2.6895, 5.377945, 32.196769], [2.688914, 5.377945, 39.79996], [5.378674, 2.688945, 24.603144], [5.3775, 2.688945, 32.196769], [5.378657, 2.688945, 39.799918], [2.68049, 5.5e-05, 20.743707], [2.690384, 5.5e-05, 28.399113], [2.6885, 5.5e-05, 35.999466], [2.686958, 5.5e-05, 43.584122], [-0.000502, 2.689055, 28.399733], [0.0005, 2.689055, 35.999466], [0.00557, 2.689055, 43.584014]]}}, "run_times": ["r²SCAN relaxation of a strained layer in the DFT code, 4 runs (20 atoms): 21 to 92 s each on 16 vCPUs (AMD EPYC).", "r²SCAN bands and permittivity of a strained layer in the DFT code, 2 runs (20 atoms): 44 to 103 s each on 16 vCPUs (AMD EPYC, Intel Xeon).", "r²SCAN, HSE06, dielectric-dependent hybrid and spin–orbit levels of a strained layer in the DFT code, 2 runs (20 atoms): 78 to 86 s each on 16 vCPUs (AMD EPYC).", "r²SCAN relaxation of the superlattice (120 atoms): 132 s on 16 vCPUs (AMD EPYC)."]}